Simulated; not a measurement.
{"formula": "MoP2O7", "space_group": "P2_1/c", "property": "electric field gradients and quadrupole couplings", "method": {"name": "r²SCAN+U (U = 2.7 eV on Mo)", "program": "dft", "known_error": "In our tests on 74 crystals, none a known magnet or with a U, 83 quadrupole couplings lay typically 10% from the measured ones, but small ones can be far off, and in four salts with nearly degenerate d orbitals Fe's Mössbauer splittings were mostly 1.6 to 3 times too large."}, "notes": ["The gradients are for atoms at rest. Vzz is the tensor's principal value of largest size. A coupling is the size of eQVzz/h, for the isotope's tabulated quadrupole moment Q (Stone, IAEA, INDC(NDS)-0833, 2021). A site's number counts its element's sites in the structure's order.", "The gradients are those of the magnetic state, whose order, uneven filling of the orbitals or slight distortion can give a site a gradient or an asymmetry that the structure's symmetry forbids. Where it makes a site's atoms differ, the largest is given. An NQR line leaves out the hyperfine field of that order, which would split it.", "The remaining notes are on the crystal's structure and ground state.", "The gap in r²SCAN+U may be too narrow, but a U on Mo or W can also open a gap in a crystal that is really a metal.", "r²SCAN+U can choose the wrong magnetic order, or give one to a crystal that really has none."], "caution": "The crystal's structure or ground state is in some doubt; see the notes after the results.", "values": {"sites": {"Mo": {"Vzz_1e21_V_per_m2": -12.8, "asymmetry": 0.14, "isotope": "95Mo", "quadrupole_coupling_size_MHz": 6.83, "highest_NQR_line_MHz": 2.04}, "P1": {"Vzz_1e21_V_per_m2": 4.89, "asymmetry": 0.58}, "P2": {"Vzz_1e21_V_per_m2": 4.74, "asymmetry": 0.5}, "O1": {"Vzz_1e21_V_per_m2": 9.89, "asymmetry": 0.17, "Vzz_axis": "towards a neighbouring P", "isotope": "17O", "quadrupole_coupling_size_MHz": 6.12, "highest_NQR_line_MHz": 1.83}, "O2": {"Vzz_1e21_V_per_m2": 9.61, "asymmetry": 0.34, "Vzz_axis": "at 15° to its shortest bond (to P)", "isotope": "17O", "quadrupole_coupling_size_MHz": 5.95, "highest_NQR_line_MHz": 1.75}, "O3": {"Vzz_1e21_V_per_m2": 9.95, "asymmetry": 0.14, "Vzz_axis": "towards a neighbouring P", "isotope": "17O", "quadrupole_coupling_size_MHz": 6.16, "highest_NQR_line_MHz": 1.84}, "O4": {"Vzz_1e21_V_per_m2": 10.9, "asymmetry": 0.09, "Vzz_axis": "towards a neighbouring P", "isotope": "17O", "quadrupole_coupling_size_MHz": 6.75, "highest_NQR_line_MHz": 2.02}, "O5": {"Vzz_1e21_V_per_m2": 10.3, "asymmetry": 0.29, "Vzz_axis": "towards a neighbouring P", "isotope": "17O", "quadrupole_coupling_size_MHz": 6.38, "highest_NQR_line_MHz": 1.89}, "O6": {"Vzz_1e21_V_per_m2": 13.6, "asymmetry": 0.35, "Vzz_axis": "at 23° to its shortest bond (to P)", "isotope": "17O", "quadrupole_coupling_size_MHz": 8.42, "highest_NQR_line_MHz": 2.47}, "O7": {"Vzz_1e21_V_per_m2": 9.84, "asymmetry": 0.15, "Vzz_axis": "towards a neighbouring P", "isotope": "17O", "quadrupole_coupling_size_MHz": 6.09, "highest_NQR_line_MHz": 1.82}}}, "structure": {"cell": {"a": 7.232, "b": 8.374, "c": 9.535, "beta": 109.72}, "sites": [["Mo", "4e", 0.2267, 0.0056, 0.2512], ["P", "4e", 0.1756, 0.7018, 0.4473], ["P", "4e", 0.4265, 0.2392, 0.5547], ["O", "4e", 0.0448, 0.586, 0.3326], ["O", "4e", 0.139, 0.6257, 0.9014], ["O", "4e", 0.1656, 0.6751, 0.6025], ["O", "4e", 0.2969, 0.1476, 0.0997], ["O", "4e", 0.3223, 0.1809, 0.3963], ["O", "4e", 0.3915, 0.6557, 0.4515], ["O", "4e", 0.4939, 0.6006, 0.8379]], "relaxed_in": "r²SCAN+U (U = 2.7 eV on Mo)", "starting_structure": "a calculated one from the Materials Project"}, "ground_state": {"method": "r²SCAN+U", "program": "dft", "energy_above_hull_meV_per_atom": 0, "magnetic_order": "ferromagnetic"}, "notes_on_the_results": {"notes": ["By Löwdin's projections, O4's p orbital along the axis of Vzz holds 1.54 electrons, and the two across it 1.79 each on average; O5's p orbital along the axis of Vzz holds 1.53 electrons, and the two across it 1.77 each on average; O6's p orbital along the axis of Vzz holds 1.48 electrons, and the two across it 1.81 each on average. These counts move charge from anions to cations, so they compare only between sites with like neighbours, and to about 0.03 electron. In our tests such counts followed large changes of a gradient, but not always those of about 10%.", "The remaining notes are on the crystal's structure and ground state.", "The electrons with a U may settle in several states, and this is the lowest that a search found in this cell."]}, "run_times": {"this_property": ["r²SCAN+U single point with electric field gradients (40 atoms, 72 k-points, spin-polarised): 52 s on 16 vCPUs (AMD EPYC).", "r²SCAN+U single point (40 atoms, 72 k-points, spin-polarised): 79 s on 16 vCPUs (AMD EPYC).", "Together these used 35 vCPU-minutes."]}}